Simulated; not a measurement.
{"material": "amorphous Mg₀.₆Sc₀.₄O₀.₈₇N₀.₂₂ on GaN", "family": "amorphous insulators on GaN and silicon carbide", "design": {"channel": "GaN", "host": "Mg", "guest": "Sc", "share": 0.4, "nitrogen": 0.2}, "what": "one cell of amorphous Mg₀.₆Sc₀.₄O₀.₈₇N₀.₂₂", "formula": "Mg35Sc23N13O50", "method": "Quenched from the melt with the learned potential PET-MAD, which also gave the vibrations, and relaxed with its cell in r²SCAN (our DFT code). The gap with vibrations is from one snapshot, so its difference from the gap at rest is noisy. A gap is at Γ. It passes over one filled level for every 20 anions, and up to as many empty ones that are spread over fewer than ten atoms. The optical permittivity is from r²SCAN in VASP.", "check_against_measurements": {"summary": "Barriers for holes were compared with 18 photoemission values from three groups, mostly of simple oxides on GaN. A change of insulator within one group's values was 0.63 eV off, against 1.03 eV for predicting no change, but among the metal oxides alone it was hardly better than predicting no change. Barriers for electrons failed the same check (1.6 eV off, no better than no change), and oxynitrides, the interface's own dipole and the other properties are unchecked.", "properties": {"barrier for holes": {"bar": "missed, with an error in a change of 0.63 eV, where 0.5 was allowed and predicting no change gives 1.03", "least_change_taken_as_resolved": "0.65 eV"}}, "failed": {"barrier for electrons": "an error in a change of 1.63 eV, against a bar of 0.50 and 1.60 for predicting no change"}}, "known_limit": "Against 12 measured cases on GaN and SiC, ten of this method's conduction edges were within about 0.8 eV, as often high as low. MgO's was about 3 eV too low, and that of an oxide of Al and Ti 1.5 eV too high. So a change in the barrier for electrons between insulators was no better than predicting none.", "caveats": ["By our own rule, a cell is partly crystallised if its cations' strongest Bragg peak is over half a perfect crystal's. Glassy ones have 0.15 to 0.4 of it, and some lie between.", "The hybrid's gaps of these glasses can miss those of real films by about 2 eV either way. Silica's is 9.9 eV against a measured 8.9 (Afanas'ev and Stesmans, 2000), and MgO's barriers on GaN are 2.3 eV for holes and 0.1 for electrons, against a measured 1.2 and 2.8 (Supardan and colleagues, 2019)."], "quench_ps": 13.8, "partly_crystallised": false, "density_g_cm3": 3.174, "optical_permittivity_zz": 3.833, "gap_ev": {"r2scan": 2.811, "hse06": 3.568, "dielectric_dependent_pbe0": 4.373, "dielectric_dependent_pbe0_with_vibrations": 4.191}, "cations": {"Mg": {"anions_around": 4.457, "median_bond_angstrom": 2.057}, "Sc": {"anions_around": 5.348, "median_bond_angstrom": 2.1}}, "largest_force_left_ev_angstrom": 0.026, "structure_from_learned_potential": {"lattice_angstrom": [[11.476, 0.0, 0.0], [0.0, 11.476, 0.0], [0.0, 0.0, 11.476]], "sites_fractional": [["Sc", 0.1814, 0.126, 0.3642], ["Mg", 0.4419, 0.6095, 0.312], ["Sc", 0.8617, 0.7056, 0.4391], ["Mg", 0.6169, 0.746, 0.5909], ["Sc", 0.0644, 0.5267, 0.6335], ["O", 0.7442, 0.795, 0.3392], ["O", 0.1215, 0.1724, 0.2059], ["O", 0.1439, 0.967, 0.5795], ["Sc", 0.4102, 0.1853, 0.7177], ["Mg", 0.3774, 0.7081, 0.5657], ["N", 0.817, 0.1135, 0.5276], ["Mg", 0.0729, 0.5707, 0.3277], ["O", 0.0237, 0.0095, 0.3465], ["N", 0.2573, 0.571, 0.3041], ["Mg", 0.058, 0.2612, 0.0577], ["Mg", 0.6793, 0.5627, 0.1125], ["O", 0.1612, 0.5352, 0.7796], ["Mg", 0.9883, 0.8721, 0.2457], ["N", 0.456, 0.3392, 0.6288], ["Mg", 0.9417, 0.1251, 0.8804], ["O", 0.9064, 0.8602, 0.5228], ["O", 0.3752, 0.4683, 0.8779], ["O", 0.7741, 0.0724, 0.2858], ["Sc", 0.7505, 0.3155, 0.9963], ["O", 0.0826, 0.1965, 0.4856], ["O", 0.2409, 0.2853, 0.7741], ["Mg", 0.7554, 0.6253, 0.7581], ["O", 0.6005, 0.6996, 0.7483], ["Sc", 0.1133, 0.2584, 0.649], ["N", 0.5792, 0.2429, 0.3439], ["O", 0.2233, 0.3079, 0.0292], ["Sc", 0.7453, 0.2416, 0.4228], ["Mg", 0.554, 0.8098, 0.3607], ["O", 0.5985, 0.5208, 0.2756], ["O", 0.9069, 0.5582, 0.7396], ["O", 0.814, 0.017, 0.9219], ["O", 0.0514, 0.4686, 0.1866], ["O", 0.0694, 0.7015, 0.6254], ["Mg", 0.1273, 0.9748, 0.7624], ["Sc", 0.6721, 0.1065, 0.8567], ["O", 0.6061, 0.4183, 0.0471], ["Sc", 0.1613, 0.0236, 0.1123], ["Sc", 0.5531, 0.3629, 0.2148], ["Mg", 0.9381, 0.1471, 0.2752], ["Mg", 0.4843, 0.7585, 0.0786], ["Sc", 0.8894, 0.8532, 0.9432], ["Mg", 0.2683, 0.4219, 0.4038], ["Mg", 0.1912, 0.413, 0.898], ["Sc", 0.6276, 0.3297, 0.6821], ["O", 0.7517, 0.6308, 0.5535], ["O", 0.0149, 0.1216, 0.7207], ["Sc", 0.3113, 0.9547, 0.5242], ["O", 0.5702, 0.9619, 0.1639], ["Mg", 0.868, 0.2057, 0.6661], ["O", 0.0265, 0.7374, 0.348], ["N", 0.1865, 0.4184, 0.5538], ["Mg", 0.8998, 0.3825, 0.1995], ["Mg", 0.3981, 0.9549, 0.2171], ["O", 0.783, 0.7803, 0.8345], ["O", 0.6573, 0.4743, 0.7765], ["O", 0.4464, 0.7146, 0.918], ["O", 0.5353, 0.9512, 0.8922], ["Mg", 0.1495, 0.7573, 0.017], ["Mg", 0.4517, 0.3597, 0.9835], ["O", 0.7058, 0.3855, 0.5305], ["Mg", 0.6197, 0.7978, 0.8875], ["Mg", 0.6261, 0.5334, 0.4564], ["N", 0.7909, 0.2537, 0.823], ["O", 0.9923, 0.7072, 0.9691], ["O", 0.0946, 0.0993, 0.9668], ["Sc", 0.9962, 0.5399, 0.0299], ["Sc", 0.2491, 0.7563, 0.2929], ["O", 0.6511, 0.7268, 0.0632], ["Sc", 0.0861, 0.8151, 0.5089], ["O", 0.3741, 0.6056, 0.6979], ["Mg", 0.9919, 0.0521, 0.5248], ["Mg", 0.5002, 0.0665, 0.0232], ["N", 0.3283, 0.0707, 0.0898], ["Sc", 0.2856, 0.6371, 0.8622], ["Sc", 0.7839, 0.0775, 0.0987], ["Sc", 0.7613, 0.9625, 0.4521], ["O", 0.2915, 0.9904, 0.3483], ["Mg", 0.8401, 0.8739, 0.6927], ["O", 0.2575, 0.7857, 0.4682], ["Mg", 0.7144, 0.8424, 0.1743], ["Mg", 0.911, 0.3976, 0.8025], ["O", 0.6914, 0.8992, 0.6105], ["Mg", 0.0058, 0.3531, 0.4617], ["N", 0.4156, 0.7749, 0.2361], ["Mg", 0.8389, 0.4822, 0.5818], ["O", 0.3993, 0.1014, 0.558], ["O", 0.578, 0.9699, 0.4204], ["O", 0.144, 0.8506, 0.1587], ["O", 0.2929, 0.0426, 0.7897], ["Mg", 0.2416, 0.4834, 0.1452], ["O", 0.8317, 0.4903, 0.0841], ["O", 0.4225, 0.8702, 0.639], ["Mg", 0.5543, 0.0039, 0.5945], ["O", 0.3015, 0.2608, 0.3525], ["O", 0.8678, 0.9001, 0.1224], ["O", 0.3936, 0.3828, 0.1534], ["N", 0.9637, 0.3563, 0.6377], ["Sc", 0.3136, 0.4364, 0.6816], ["O", 0.892, 0.3022, 0.3454], ["O", 0.9821, 0.8861, 0.7936], ["N", 0.6496, 0.169, 0.0243], ["Mg", 0.0516, 0.7234, 0.7942], ["O", 0.5849, 0.1438, 0.7035], ["O", 0.1925, 0.5853, 0.0163], ["Mg", 0.4436, 0.2371, 0.4605], ["O", 0.9558, 0.5321, 0.4533], ["Sc", 0.3779, 0.8862, 0.815], ["O", 0.4374, 0.2072, 0.9001], ["Mg", 0.6028, 0.0787, 0.288], ["Sc", 0.5117, 0.5681, 0.8044], ["Sc", 0.2696, 0.1625, 0.9246], ["Mg", 0.2987, 0.2392, 0.1748], ["N", 0.8862, 0.2244, 0.1012], ["O", 0.0183, 0.3934, 0.9367], ["N", 0.5149, 0.6709, 0.4648], ["N", 0.2175, 0.8032, 0.8544]]}, "structure_after_r2scan": {"lattice_angstrom": [[11.658, 0.097, -0.191], [0.097, 11.364, -0.07], [-0.191, -0.07, 11.325]], "sites_fractional": [["Sc", 0.185, 0.128, 0.3701], ["Mg", 0.4418, 0.6051, 0.306], ["Sc", 0.8655, 0.7045, 0.4426], ["Mg", 0.6187, 0.7455, 0.5907], ["Sc", 0.0582, 0.5247, 0.6342], ["O", 0.7423, 0.7905, 0.3396], ["O", 0.1254, 0.1733, 0.2091], ["O", 0.1406, 0.9671, 0.5843], ["Sc", 0.4083, 0.1857, 0.719], ["Mg", 0.3827, 0.7058, 0.564], ["N", 0.8163, 0.1142, 0.5261], ["Mg", 0.0761, 0.5702, 0.3311], ["O", 0.026, 0.0083, 0.3444], ["N", 0.2584, 0.5713, 0.3064], ["Mg", 0.064, 0.264, 0.0624], ["Mg", 0.6787, 0.5636, 0.1096], ["O", 0.1603, 0.5426, 0.7784], ["Mg", 0.9922, 0.8707, 0.2429], ["N", 0.4518, 0.3412, 0.6288], ["Mg", 0.9402, 0.13, 0.8893], ["O", 0.9053, 0.8674, 0.5212], ["O", 0.3747, 0.4719, 0.8784], ["O", 0.7733, 0.0733, 0.2835], ["Sc", 0.7483, 0.319, 0.9908], ["O", 0.0803, 0.1935, 0.4869], ["O", 0.2408, 0.2886, 0.7768], ["Mg", 0.7527, 0.6225, 0.7585], ["O", 0.5975, 0.6968, 0.7473], ["Sc", 0.1096, 0.2541, 0.6539], ["N", 0.5777, 0.2408, 0.3422], ["O", 0.2252, 0.313, 0.0355], ["Sc", 0.7471, 0.2402, 0.4181], ["Mg", 0.5572, 0.8041, 0.3565], ["O", 0.6048, 0.5196, 0.2725], ["O", 0.9035, 0.556, 0.7437], ["O", 0.8153, 0.0178, 0.9197], ["O", 0.0498, 0.4666, 0.1872], ["O", 0.0493, 0.7004, 0.6193], ["Mg", 0.1242, 0.9745, 0.7712], ["Sc", 0.6713, 0.1028, 0.8548], ["O", 0.6045, 0.4209, 0.0401], ["Sc", 0.1688, 0.0228, 0.1173], ["Sc", 0.5609, 0.3602, 0.2097], ["Mg", 0.9421, 0.1467, 0.2744], ["Mg", 0.4927, 0.7789, 0.0788], ["Sc", 0.8902, 0.8514, 0.9421], ["Mg", 0.2711, 0.4235, 0.4096], ["Mg", 0.1902, 0.4201, 0.9016], ["Sc", 0.6264, 0.3284, 0.6795], ["O", 0.7539, 0.6327, 0.5548], ["O", 0.0143, 0.1241, 0.7295], ["Sc", 0.3045, 0.9521, 0.532], ["O", 0.5674, 0.953, 0.158], ["Mg", 0.8689, 0.2044, 0.6671], ["O", 0.0223, 0.7361, 0.3482], ["N", 0.1789, 0.418, 0.5524], ["Mg", 0.9011, 0.3827, 0.1975], ["Mg", 0.4012, 0.9571, 0.2259], ["O", 0.7816, 0.7811, 0.831], ["O", 0.6546, 0.4722, 0.779], ["O", 0.4462, 0.7232, 0.9168], ["O", 0.538, 0.9547, 0.8891], ["Mg", 0.1507, 0.7549, 0.0182], ["Mg", 0.4501, 0.3617, 0.9836], ["O", 0.7049, 0.385, 0.5304], ["Mg", 0.6217, 0.799, 0.8848], ["Mg", 0.6309, 0.5347, 0.4527], ["N", 0.7874, 0.2536, 0.8207], ["O", 0.9952, 0.7065, 0.9694], ["O", 0.1003, 0.098, 0.9692], ["Sc", 0.9947, 0.5391, 0.029], ["Sc", 0.2539, 0.7601, 0.294], ["O", 0.6533, 0.7278, 0.0593], ["Sc", 0.0848, 0.8152, 0.508], ["O", 0.3701, 0.6069, 0.6981], ["Mg", 0.9892, 0.0488, 0.5199], ["Mg", 0.5011, 0.07, 0.0218], ["N", 0.3324, 0.0709, 0.0929], ["Sc", 0.2881, 0.641, 0.8641], ["Sc", 0.7886, 0.0788, 0.0971], ["Sc", 0.7575, 0.962, 0.4524], ["O", 0.2845, 0.9826, 0.3481], ["Mg", 0.8412, 0.8728, 0.691], ["O", 0.2539, 0.7831, 0.4746], ["Mg", 0.719, 0.8419, 0.1738], ["Mg", 0.9095, 0.3956, 0.8032], ["O", 0.6903, 0.9004, 0.6098], ["Mg", 0.0066, 0.3532, 0.4605], ["N", 0.4152, 0.7739, 0.2336], ["Mg", 0.8384, 0.4801, 0.5802], ["O", 0.3933, 0.101, 0.5548], ["O", 0.575, 0.9699, 0.4134], ["O", 0.1445, 0.8489, 0.1606], ["O", 0.2922, 0.0444, 0.7882], ["Mg", 0.2436, 0.4806, 0.1462], ["O", 0.8305, 0.4891, 0.078], ["O", 0.4232, 0.8703, 0.6409], ["Mg", 0.5489, 0.0016, 0.5904], ["O", 0.3024, 0.2614, 0.356], ["O", 0.8676, 0.8985, 0.1224], ["O", 0.4007, 0.3837, 0.1571], ["N", 0.9625, 0.3545, 0.6374], ["Sc", 0.3085, 0.4374, 0.6833], ["O", 0.8907, 0.3015, 0.3437], ["O", 0.9809, 0.8849, 0.7956], ["N", 0.6514, 0.1705, 0.0256], ["Mg", 0.053, 0.722, 0.7928], ["O", 0.5803, 0.1436, 0.7024], ["O", 0.1935, 0.582, 0.0152], ["Mg", 0.4457, 0.2361, 0.46], ["O", 0.9515, 0.5307, 0.4501], ["Sc", 0.3786, 0.8861, 0.8171], ["O", 0.4347, 0.206, 0.9047], ["Mg", 0.6047, 0.0767, 0.2803], ["Sc", 0.5105, 0.5676, 0.8055], ["Sc", 0.2687, 0.1637, 0.9261], ["Mg", 0.3066, 0.2395, 0.1797], ["N", 0.8922, 0.2225, 0.0954], ["O", 0.0217, 0.3919, 0.9354], ["N", 0.5159, 0.6687, 0.4633], ["N", 0.2163, 0.8076, 0.8563]]}, "run_times": ["r²SCAN and HSE06 on the channel's crystal in our DFT code (4 atoms): 11 s on 16 vCPUs (Intel Xeon).", "melt, quench and vibrations of the glass with PET-MAD, 6 runs (121 atoms): 1,007 to 1,091 s each on 4 vCPUs (Intel Xeon).", "r²SCAN relaxation of the glass in our DFT code, 6 runs (121 atoms): 103 to 724 s each on 16 vCPUs (AMD EPYC, Intel Xeon).", "levels of the glass in our DFT code, once with HSE06 and twice with dielectric-dependent PBE0, 6 runs (121 atoms): 276 to 808 s each on 16 vCPUs (AMD EPYC, Intel Xeon).", "melt and quench of the insulator on the channel with PET-MAD, 10 runs (306 atoms): 1,186 to 3,599 s each on 16 vCPUs (AMD EPYC).", "r²SCAN relaxation of the stack in our DFT code, 10 runs (396 atoms): 345 to 621 s each on 16 vCPUs (AMD EPYC, Intel Xeon)."]}